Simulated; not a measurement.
{"property": "formation energy and charge levels of a defect in a 2D semiconductor or insulator", "host": "monolayer WSSe (Janus 2H)", "formula": "WSSe", "defect": "an adatom of Na on the S face", "symbol": "Na_ad", "series": ["Adatoms on the S face, in monolayer WSSe, with what is put in changing", "Monolayers with Na as an adatom, with the host changing"], "method": "Plane-wave PAW DFT in our DFT code, on a free-standing monolayer that repeats only in its plane, with no symmetry and no vibrations. r²SCAN+rVV10 made 71 rough relaxations in a cell of 48 sites at one k-point, from different sites, remade bonds, random moves and net spins, and from the lowest neutral shapes among 120 relaxations in a learned potential. The search had no starts from the learned potential PET-MAD. In 3,051 other cases its starts gave a neutral form over 0.1 eV (4% of a typical gap) below the other first starts' in 1.0%, and such a form of another defect in 2.4%. That test covered only neutral states. r²SCAN+rVV10 relaxed the lowest few at each charge in the main cell of 108 sites at Γ, and HSE06, which has no dispersion here, relaxed the lowest few of those, and each charge's shape at the next. r²SCAN+rVV10 also tried HSE06's lowest. rev-vdW-DF2 relaxed only r²SCAN+rVV10's lowest, or failing that HSE06's. Each of these three functionals has its own lattice, which is held. Forces were brought under 0.025 eV/Å. The charges from −2 to +2 were tried. The screened hybrid is a single point on HSE06's structure. It is r²SCAN with a share of exact exchange that follows the sheet's calculated screening, from 7% at short range to 100% at long range. Spin–orbit coupling is only in the values that name it, which are single points with any moment along the normal. Each listed charge's lowest state in the main cell was tested by our DFT code's search for lower electronic states. A charged cell is corrected to a lone defect by our own form of the dielectric-slab correction (after Komsa and others, Phys. Rev. X 4, 031044), with r²SCAN+rVV10's static polarisabilities and the far atoms' potentials.", "lab_check_and_known_error": "This kind missed its lab check for levels, sites and ionisation energies, and passed it for the type of doping. The levels were measured by tunnelling in Mo and W dichalcogenides on substrates, while these sheets are free, and are themselves uncertain by 0.1 to 0.35 eV. With spin–orbit shifts added, HSE06's one-electron levels missed 21 measured depths by 0.30 eV on average (14% of the gap, against a mark of 10%), mostly by being shallower, and ordered 87% of clearly different pairs rightly. Its charge transition levels missed 12 by 0.29 eV (15%), the screened hybrid's by 0.27 (14%), and both ordered only 55% rightly. HSE06 had the measured type of doping in 24 of 26 cases, and the site, shape or spin in 10 of 14, some of them measured on thicker crystals, and two hosts' ionisation energies missed by 3% on average. Before doubtful measurements were set aside those were 25 of 29, 10 of 15 and, for three hosts, 6%. No formation energy was checked against a measurement. In r²SCAN+rVV10, and mostly in Mo and W dichalcogenides, a cell about twice as large moved formation energies and levels by 0.02 eV on average (under 1% of the mean energy or gap), though a shallow carrier's can move by 0.2. In that functional VASP repeated 49 formation energies to 0.02 eV on average (0.7% of their mean size), and 99 levels to under 0.01 eV (0.3% of the gap). In 59 cases from across this kind, a search with three times the starts found an HSE06 state that was over 0.1 eV lower (4% of a typical gap) at 10 of 195 charges, by up to 0.85 eV, though at none in a Mo or W dichalcogenide.", "definitions": "A defect counts as named while its guests stay near their sites and no other atom leaves its own by most of a bond. Other defects of the same atoms, such as swaps, weren't searched in full. Charge transition levels are thermodynamic, between the lowest shapes and spins found at each charge, and include the weakly screened energy of charging a sheet in vacuum. Of the band gaps, only the screened hybrid's and G₀W₀'s have that energy too, so a level just beyond another method's edge (a negative depth) can be inside a free sheet's gap. The screened hybrid's depths can be a few tenths of an eV too large, as its gap is mostly wider than G₀W₀'s and lacks spin–orbit coupling. A substrate or a dielectric would narrow the gap, and make donors and acceptors shallower. A carrier spreads over the cell if its mean weight on the outer half of the atoms is over 60% of that on all. A charge that is only such a carrier isn't counted, and a method that doesn't hold a charge has no value for its levels. A defect that is positive at mid-gap acts as a donor, and one that is negative as an acceptor, while a neutral one may still be a deep trap. There two charges are given where a level lies within 0.1 eV, and a neutral defect's spread carrier counts as given up. The screening length is 2π times the in-plane polarisability. One-electron levels are Kohn–Sham eigenvalues above that method's valence band, aligned by the far atoms with no charge correction. They're among the ten bands on either side of the last filled one, less those that spread over the cell. Without spin or spin–orbit coupling each holds two electrons. HSE06's solid reservoirs have r²SCAN+rVV10's cells, which are scaled to its own minimum unless they hold layers, chains or molecules. In a limit that is rich in one of the host's elements, the monolayer sets the other's, and no further compound is considered. A method in which the monolayer is unstable against its elements has no such limits. Heights count from the bent sheet, and nearest atoms are in Å from the defect's middle, with z along the normal. Moments are Hirshfeld's. A small v is a vacancy.", "notes": ["At the charge +2, r²SCAN+rVV10 didn't hold a further hole at the defect.", "At the charge -1, r²SCAN+rVV10 didn't hold a further electron at the defect.", "At the charge -2, r²SCAN+rVV10 didn't hold a further electron at the defect."], "host_values": {"vacuum": "Energies count from the mean of the two faces' vacuum levels. In HSE06 that of the S face, at positive z, lies 0.74 eV above the Se face's.", "lattice_constants_Å": {"HSE06": [3.222], "r²SCAN+rVV10": [3.234], "rev-vdW-DF2": [3.238]}, "bonds_in_HSE06_Å": {"W–S": [2.41], "W–Se": [2.52]}, "band_gap_eV": {"HSE06": 2.24, "screened hybrid": 2.76, "r²SCAN+rVV10": 1.85, "rev-vdW-DF2": 1.74, "r²SCAN+rVV10 with spin–orbit coupling": 1.58, "G₀W₀ from r²SCAN, on HSE06's structure": 2.54}, "valence_band_from_the_vacuum_eV": {"HSE06": -5.82, "screened hybrid": -6.12, "r²SCAN+rVV10": -5.67, "rev-vdW-DF2": -5.64, "r²SCAN+rVV10 with spin–orbit coupling": -5.43}, "static_screening_length_in_r²SCAN+rVV10_Å": 41.2, "formation_energy_eV_per_formula_unit": {"HSE06": -2.31, "r²SCAN+rVV10": -2.05, "rev-vdW-DF2": -1.95}}, "formation_energy_when_neutral_eV": {"caution": "Some of these results are doubtful; see the notes after them.", "from bcc Na": {"HSE06": 0.03, "r²SCAN+rVV10": -0.25, "rev-vdW-DF2": -0.14}, "notes_on_the_results": {"caution": ["A carrier spreads over the cell, so this value depends on the cell's size. In r²SCAN+rVV10 it moves by +0.22 eV from Γ to the zone's boundary."]}}, "energy_released_as_the_free_neutral_atom_joins_the_sheet_eV": {"HSE06": 1.02, "r²SCAN+rVV10": 1.39, "rev-vdW-DF2": 1.16}, "charge_with_the_Fermi_level_at_mid_gap": {"HSE06": "+1", "screened hybrid": "+1", "r²SCAN+rVV10": "+1", "rev-vdW-DF2": "+1"}, "charges_stable_within_the_gap": {"HSE06": [1, 0], "screened hybrid": [1, 0]}, "charge_transition_levels": [{"transition": "(+1/0)", "caution": "Some of these results are doubtful; see the notes after them.", "from_the_vacuum_eV": {"HSE06": -4.02, "screened hybrid": -4.08, "r²SCAN+rVV10": -4.19, "rev-vdW-DF2": -4.29, "r²SCAN+rVV10 with spin–orbit coupling": -4.21}, "above_the_valence_band_eV": {"HSE06": 1.79, "screened hybrid": 2.04, "r²SCAN+rVV10": 1.47, "rev-vdW-DF2": 1.34, "r²SCAN+rVV10 with spin–orbit coupling": 1.21}, "below_the_conduction_band_eV": {"HSE06": 0.45, "screened hybrid": 0.73, "r²SCAN+rVV10": 0.38, "rev-vdW-DF2": 0.4, "r²SCAN+rVV10 with spin–orbit coupling": 0.37}, "notes_on_the_results": {"caution": ["A carrier spreads over the cell, so this is a shallow, band-like level whose depth is mostly set by the cell's size, above all in the screened hybrid. In r²SCAN+rVV10 it moves by +0.23 eV from Γ to the zone's boundary."]}}], "agreement_of_the_methods": "HSE06, r²SCAN+rVV10 and rev-vdW-DF2 disagree on the sign of the formation energy from the elements, and span 0.28 eV, or 112% of the largest. HSE06, screened hybrid, r²SCAN+rVV10 and rev-vdW-DF2 agree on its charge at mid-gap. From the vacuum, the 4 functionals' (+1/0) levels span 0.27 eV, or 12% of HSE06's gap.", "states": [{"charge": 1, "method": "HSE06", "net_spin_μB": 0, "structure": "One Na lies 2.14 Å beyond the sheet's outer plane of atoms, in line with a site of W along the normal, with 3 S at 2.84 Å and 1 W at 3.66 Å.", "Bader_charges_e": ["Na +0.92"], "one_electron_levels_in_the_gap_eV": {"HSE06": [], "r²SCAN+rVV10 with spin–orbit coupling": []}, "charge_correction_eV": 1.03, "nearest_atoms": ["Na 0.00 0.00 3.76", "S 0.00 1.87 1.63", "S 1.62 -0.94 1.63", "S -1.62 -0.94 1.63", "W 0.00 0.00 0.10"], "next_states_found": [{"higher_by_eV": {"HSE06": 0.03}, "net_spin_μB": 0, "structure": "One Na lies 2.16 Å beyond the sheet's outer plane of atoms, in a hollow, with 3 S at 2.86 Å."}]}, {"charge": 0, "method": "HSE06", "net_spin_μB": 1, "structure": "One Na lies 2.02 Å beyond the sheet's outer plane of atoms, in line with a site of W along the normal, with 3 S at 2.77 Å and 1 W at 3.54 Å.", "largest_moments_μB": ["W 0.18", "W 0.07", "W 0.07", "W 0.07", "W 0.07", "W 0.06", "W 0.06"], "Bader_charges_e": ["Na +0.90"], "electrons_spread_over_the_cell": 1, "one_electron_levels_in_the_gap_eV": {"HSE06": [], "r²SCAN+rVV10 with spin–orbit coupling": []}, "nearest_atoms": ["Na 0.00 0.00 3.64", "S 0.00 1.88 1.61", "S 1.63 -0.94 1.61", "S -1.63 -0.94 1.61", "W 0.00 0.00 0.10"], "next_states_found": [{"higher_by_eV": {"HSE06": 0.04}, "net_spin_μB": 1, "structure": "One Na lies 2.04 Å beyond the sheet's outer plane of atoms, in a hollow, with 3 S at 2.78 Å."}]}], "lowest_neutral_shapes_of_the_search": [{"method": "r²SCAN+rVV10, roughly, in the small cell", "above_the_lowest_eV": 0.0, "net_spin_μB": 1, "structure": "One Na lies 2.01 Å beyond the sheet's outer plane of atoms, in line with a site of W along the normal, with 3 S at 2.75 (×2) and 2.76 Å and 1 W at 3.54 Å."}, {"method": "r²SCAN+rVV10, roughly, in the small cell", "above_the_lowest_eV": 0.03, "net_spin_μB": 1, "structure": "One Na lies 2.02 Å beyond the sheet's outer plane of atoms, in a hollow, with 3 S at 2.74 and 2.76 (×2) Å."}], "run_times": ["r²SCAN+rVV10 single point in our DFT code (48 atoms): 16 s on 4 vCPUs (AMD EPYC).", "r²SCAN+rVV10 rough relaxations of the search, up to eight in turn, in our DFT code, 15 runs (49 atoms): 140 to 8,600 s each on 4 vCPUs (AMD EPYC 9755).", "relaxations with a learned potential, and not DFT (49 atoms): 5 s on one shared H100.", "r²SCAN+rVV10 single point in our DFT code, 4 runs (108 to 109 atoms): 33 to 170 s each on 16 vCPUs (AMD EPYC, AMD EPYC 9755).", "r²SCAN+rVV10 relaxation in our DFT code, 12 runs (109 atoms): 82 to 1,410 s each on 16 vCPUs (AMD EPYC 9755, Intel Xeon 6975P-C).", "HSE06 single point in our DFT code (108 atoms): 14 s on one H200.", "HSE06 relaxation in our DFT code, 4 runs (109 atoms): 13 to 23 s each on one H100.", "HSE06 search for a lower electronic state in our DFT code, 4 runs (109 atoms): 47 to 97 s each on one H100.", "r²SCAN+rVV10 search for a lower electronic state in our DFT code, 4 runs (109 atoms): 578 to 1,669 s each on 16 vCPUs (AMD EPYC 9755).", "screened hybrid single point in our DFT code (108 atoms): 34 s on one H200.", "screened hybrid single point with a search for a lower electronic state in our DFT code, 2 runs (109 atoms): 36 to 151 s each on one H100.", "rev-vdW-DF2 single point in our DFT code (108 atoms): 26 s on 16 vCPUs (AMD EPYC).", "rev-vdW-DF2 relaxation with a search for a lower electronic state in our DFT code, 2 runs (109 atoms): 111 to 585 s each on 16 vCPUs (AMD EPYC 9755).", "r²SCAN+rVV10 spin–orbit single point in our DFT code (108 atoms): 15 s on one H200.", "r²SCAN+rVV10 spin–orbit single point with a search for a lower electronic state in our DFT code, 2 runs (109 atoms): 21 to 55 s each on one H100."]}